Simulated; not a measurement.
{"formula": "Ba2HgS5", "space_group": "Pnma", "property": "relaxed structure and ground state", "method": {"name": "vdW-DF3-opt2", "program": "VASP 6.6.1", "in_general": "The crystal is relaxed with density functional theory in VASP, a plane-wave PAW code, using vdW-DF3-opt2, a nonlocal van der Waals functional, with spin. DFT starts from a learned potential's guess (PET-MAD or PET-OMat) where that lies near the starting structure, and from the starting structure too where the guess goes far. A few collinear magnetic orders are tried wherever a moment survives, and the relaxation keeps the starting symmetry unless such an order lowers it. All this is at 0 K, for perfectly ordered crystals, without zero-point energy, spin–orbit coupling or a Hubbard U. VASP gives the energies, forces and stresses, and our own optimiser moves the atoms and the cell, with the stress corrected for the finite cutoff."}, "values": {"volume_Å3_per_atom": 27.08, "density_g_per_cm3": 4.87, "formation_energy_eV_per_atom": -1.256, "band_gap_eV": 1.56, "least_direct_gap_eV": 1.56, "magnetic_order": "none"}, "structure": {"cell": {"a": 12.161, "b": 8.575, "c": 8.309}, "sites": [["Ba", "8d", 0.1877, 0.0066, 0.1438], ["Hg", "4c", 0.4916, 0.25, 0.9845], ["S", "4c", 0.179, 0.25, 0.4437], ["S", "4c", 0.3036, 0.25, 0.9099], ["S", "4c", 0.4733, 0.25, 0.433], ["S", "8d", 0.0681, 0.5475, 0.8033]], "relaxed_in": "vdW-DF3-opt2", "starting_structure": "a measured one from the Crystallography Open Database", "before_relaxation": {"space_group": "Pnma", "cell": {"a": 12.19, "b": 8.677, "c": 8.371}, "sites": [["Ba", "8d", 0.1895, 0.0067, 0.1435], ["Hg", "4c", 0.491, 0.25, 0.9878], ["S", "4c", 0.177, 0.25, 0.4436], ["S", "4c", 0.3062, 0.25, 0.9091], ["S", "4c", 0.4736, 0.25, 0.4327], ["S", "8d", 0.0674, 0.5513, 0.8046]]}}, "measured": ["Measured at an unlisted temperature: a = 12.190 Å, b = 8.677 Å and c = 8.371 Å (Islam et al., Inorganic Chemistry, 2014; COD 4338118). The relaxed volume is 2.1% smaller. In the measured cell, the relaxed fractional coordinates put every atom within 0.04 Å of its measured place."], "notes_on_the_results": {"notes": ["Relaxed Ba₂HgS₅: space group Pnma, 32 atoms in the primitive cell, 27.08 Å³ per atom, 4.87 g/cm³", "Neighbours: Ba has 9 S at 3.12 to 3.43 Å. Hg has 4 S (1 at 2.36, 1 at 2.37 and 2 at 3.25 Å, the nearest two 179° apart) [HgS₄, with angles of 65, 90, 91 and 179°; 2 more S at 3.62 Å]. S1 has 1 Hg at 2.36 Å and 4 Ba (2 at 3.20 and 2 at 3.25 Å). S2 has 1 Hg at 2.37 Å and 4 Ba (2 at 3.12 and 2 at 3.18 Å). S3 has 2 S at 2.10 Å (111° apart) and 4 Ba (2 at 3.40 and 2 at 3.43 Å). S4 has 1 S at 2.10 Å, 3 Ba (1 at 3.16, 1 at 3.22 and 1 at 3.27 Å) and 1 Hg at 3.25 Å.", "Formation energy: −1.256 eV per atom, from bcc Ba (space group Im-3m), bcc Hg (space group Im-3m; vdW-DF3-opt2 puts this form 17 meV per atom lower than α-Hg) and orthorhombic S₈ (space group Fddd).", "Magnetism: no moments survive from a start with parallel spins.", "Band gap (vdW-DF3-opt2): 1.56 eV, direct, at a point near k = (0, 0, 0.42). Here k is in the reciprocal axes of the conventional cell."]}, "run_times": {"this_calculation": ["The learned potential PET-MAD, first guess at the structure, which DFT may not use (32 atoms): 11 s on 4 vCPUs (AMD EPYC).", "VASP, vdW-DF3-opt2 single point, 2 runs (32 atoms): 3.0 min (24 k-points) and 3.8 min (8 k-points, spin-polarised, light settings) on 32 vCPUs (AMD EPYC).", "The learned potential PET-OMat, finite-difference Hessian to precondition DFT's relaxation (32 atoms): 12 s on 4 vCPUs (AMD EPYC).", "VASP, vdW-DF3-opt2 relaxation (32 atoms, 8 k-points, 4 steps): 8.1 min on 32 vCPUs (AMD EPYC).", "VASP, vdW-DF3-opt2 single point with band energies (32 atoms, 18 k-points, bands at 59 k-points): 9.6 min on 32 vCPUs (AMD EPYC).", "Together these used 13 vCPU-hours."]}}